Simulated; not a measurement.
{"step": "NH3* + Cl* → NH2* + HCl*", "covered_by": "Cl*, 6 in the cell, or 5.9 a nm²", "face": "Ru(0001)", "about": "Part of a network of reactions for the thermal atomic layer deposition of Ru on itself. The slab was cut from the crystal at rev-vdW-DF2's lattice (a = 2.711, c = 4.276 Å), and is 6.4 Å thick, with its lowest 50% of atoms held. In rev-vdW-DF2's tests of this slab with Cl, CO and an adatom, a finer k-mesh than the energies' moved an energy of adsorption by up to 0.01 eV (0.5%), a wider cell (where the site was the same) by 0.01 eV (0.6%), and more held layers by 0.07 eV (3.3%), where the percentages are of those energies' mean size.", "method": "Plane-wave PAW DFT in our DFT code. rev-vdW-DF2 made the structures and vibrations, from starts that learned potentials proposed, and r²SCAN+rVV10, optB88-vdW and RPBE are single points on those structures. optB88-vdW is close kin to rev-vdW-DF2, so their agreement shows little. RPBE has no dispersion, so it binds large fragments too weakly, to the slab and to each other. A star marks what is adsorbed. Energies are electronic, with no zero-point energy unless they say so. PET-MAD ran with D3 dispersion. The slab is Ru64, with its lowest 32 atoms held, in a cell of 1.02 nm² by 22.5 Å, with a dipole correction. Its k-mesh is 2×2 shifted for structures and 3×3 shifted for energies, which are extrapolated from a Gaussian smearing of 0.2 eV. Each energy had a search for lower electronic states. rev-vdW-DF2's also tested for a magnet, and the other methods have spin only where it found one. In a bond or a structure the slab's atoms are marked (s) and the layer's (l), and z is from the slab's highest atom under the layer alone. Atoms count as bonded within 1.22 times the sum of their covalent radii plus 0.1 Å, and hollows of different stacking aren't told apart. Wavenumbers are with the slab held still, so by the reduced mass the stretch of a bond to one of its atoms is too low, by up to about half where that atom is much the lighter. The layer is held still too, so the stretch of a heavy atom's bond to one of its light atoms can be several times too low. The layer's copies are spectators, and whatever the equation names is added to them. Every structure has that same count, which stay whole on the slab but are arranged anew, and its energy is taken against the layer alone, as its own search arranged it, which needn't be the lowest way. What is added can squeeze the spectators into the rest of a small cell, which can cost more than on a wide face at this coverage. Only a metal atom that is added, bare or in a complex, may bond to spectators, and not if one of its ligands is their like. Any other bond to one counts as another species, and so as another step. Whether such a layer would form, or last at a process's temperature, isn't tested here. Each reactant and product is at its lowest found, in a cell of its own with the whole layer.", "the_layer_alone_in_rev-vdW-DF2": {"copies_by_their_bonds": {"Cl to 3 Ru": 4, "Cl to 2 Ru": 2}}, "search": "The learned potential PET-MAD began 18 scans and 40 guesses with the bonds half made, tried tops in 80 further arrangements of the spectators, and refined the lowest. DFT tried 3 of its lowest paths, and a lower one may exist. Moves between sites, of the spectators too, are taken to be faster than the step.", "known_errors": ["Against 15 barriers of small molecules on Ru, Rh, Ir and NiAl, derived from measurements (three are those of functionals that match molecular beams, one of them RPBE), the mean absolute error was 0.41 eV (46% of the mean size) in rev-vdW-DF2, 0.50 (55%) in r²SCAN+rVV10, 0.35 (39%) in optB88-vdW and 0.16 (18%) in RPBE. On average rev-vdW-DF2 put the 7 from the gas 0.56 eV (77%) too low, the 5 splittings on the surface 0.29 eV (31%) too low and the 3 recombinations 0.28 eV (22%) too high. In rev-vdW-DF2, 29 differences between them of over 0.2 eV (0.87 on average) were 58% off, and 86% had the right sign. So rev-vdW-DF2 missed our pass mark (0.2 eV and 25%, with differences under 50% off and 85% right in sign). RPBE met it. Trends between faces are barely tested. No measured case had a halogen, a precursor or a large ligand, or was on Mo or a silicide.", "That check is of clean faces. Among spectators only two values were checked, water's binding among O on Ru and CO's barrier to burning among O on Rh (with 0.44 of a layer, against the measured 0.5), and the mean absolute error was 0.18 eV (20% of the mean size) in rev-vdW-DF2, 0.33 (37%) in r²SCAN+rVV10, 0.18 (21%) in optB88-vdW and 0.27 (30%) in RPBE. These are too few for a pass.", "A lower arrangement may exist. A fragment that is no step's reactant has seldom had such a start.", "Of 161 random states and tops on covered faces, a search twice as long from another seed found one lower by over 0.1 eV for 29 (18%), by 1.12 eV at most, and only a higher one for 25. It found one for 1 of the 2 that had none.", "In 14 random cases with no spin in the narrower cells, VASP's r²SCAN+rVV10 gave the saddles' heights over their two ends within 0.008 eV of this program's on average (1.0% of their mean size), and 0.04 eV at worst."], "outcome": "The top is a saddle that was converged on DFT's forces, with a negative curvature along its mode. DFT relaxations from its two sides gave the structures before and after it. Those could stop at 0.05 eV/Å, so either may be a shelf and no true minimum.", "top_above_the_reactants_eV": {"covered": {"rev-vdW-DF2": 1.99, "r²SCAN+rVV10": 2.05, "optB88-vdW": 2.07, "RPBE": 2.18, "range": "0.19 eV, 9% of their mean size (0.08 eV without RPBE)"}}, "top_above_the_products_eV": {"covered": {"rev-vdW-DF2": 0.52, "r²SCAN+rVV10": 0.51, "optB88-vdW": 0.58, "RPBE": 0.67, "range": "0.16 eV, 28% of their mean size (0.07 eV without RPBE)"}}, "reaction_energy_eV": {"covered": {"rev-vdW-DF2": 1.47, "r²SCAN+rVV10": 1.54, "optB88-vdW": 1.49, "RPBE": 1.51, "range": "0.07 eV, 5% of their mean size (0.07 eV without RPBE)", "signs": "agree"}}, "rates": {"about": "By transition-state theory, at kT/h over the highest in free energy of the top and the two sides, with no tunnelling, diffusion or count of equivalent paths. Where two fragments meet, a constant is per site, and is to be multiplied by both coverages. The adsorbate's atoms vibrate harmonically on a rigid slab, with imaginary modes and those under 50 cm⁻¹ raised to that, which understates the entropy of what is loosely bound. They leave out the layer's own vibrations and the entropy of its arrangements.", "°C": [200, 300, 400], "forward": {"rev-vdW-DF2_zero_point_change_to_the_top_eV": -0.17, "rev-vdW-DF2_prefactor_over_the_top_at_300_°C_per_s": "1.6e+12", "log10_rate_constant_per_s": {"rev-vdW-DF2": [-7.2, -3.8, -1.4], "r²SCAN+rVV10": [-7.8, -4.3, -1.9], "optB88-vdW": [-8.0, -4.5, -2.0], "RPBE": [-9.2, -5.5, -2.8], "range": [2.0, 1.7, 1.4], "range_without_RPBE": [0.8, 0.7, 0.6]}}, "backward": {"rev-vdW-DF2_zero_point_change_to_the_top_eV": -0.05, "rev-vdW-DF2_prefactor_over_the_top_at_300_°C_per_s": "3.4e+12", "log10_rate_constant_per_s": {"rev-vdW-DF2": [7.4, 8.3, 9.0], "r²SCAN+rVV10": [7.6, 8.4, 9.1], "optB88-vdW": [6.8, 7.8, 8.5], "RPBE": [5.8, 7.0, 7.8], "range": [1.8, 1.4, 1.3], "range_without_RPBE": [0.8, 0.6, 0.6]}}}, "in_rev-vdW-DF2": {"apart": {"NH3*": "N to 1 Ru", "Cl*": "Cl to 2 Ru", "HCl*": "Cl to 1 Ru", "NH2*": "N to 2 Ru"}, "along_the_path": {"before": {"eV_against_the_top_on_the_structures_mesh": -1.62, "parting_N1–H4_Å": 1.03, "forming_H4–Cl5_Å": 2.15, "bonded": "N to 1 Ru; Cl to 1 Ru"}, "top": {"eV_against_the_top_on_the_structures_mesh": 0.0, "parting_N1–H4_Å": 1.69, "forming_H4–Cl5_Å": 1.41, "bonded": "N to 2 Ru; Cl to 1 Ru"}, "after": {"eV_against_the_top_on_the_structures_mesh": -0.03, "parting_N1–H4_Å": 2.33, "forming_H4–Cl5_Å": 1.32, "bonded": "N to 2 Ru; Cl to 1 Ru"}}, "at_the_top": {"bonds_to_the_slab_Å": {"N1–Ru(s)": [2.14, 2.25], "Cl5–Ru(s)": [2.52]}, "own_bonds_Å": {"N1–H2": 1.03, "N1–H3": 1.03, "H4–Cl5": 1.41}, "bader_charge_e": -0.32, "bader_charges_e": {"N1": -1.09, "H2": 0.38, "H3": 0.39, "H4": 0.36, "Cl5": -0.36}, "work_function_eV": {"the_layer_alone": 5.26, "with_it": 5.04}, "wavenumbers_cm-1": "286i 91 129 180 238 384 536 613 706 835 949 1470 1480 3292 3382", "to_the_nearest_spectators_Å": ["H3–Cl(l) 2.47", "H2–Cl(l) 2.62", "N1–Cl(l) 3.19"], "structure_Å": "N1 0.00 0.00 1.81; H2 -0.39 -0.80 2.33; H3 -0.04 0.84 2.40; H4 1.44 -0.77 2.24; Cl5 2.43 -1.74 2.50; Ru(s) -1.53 0.21 0.18; Ru(s) 1.07 0.17 -0.03; Ru(s) 2.49 -2.13 0.01; Cl(l) 0.90 3.10 2.06; Cl(l) -0.90 -3.36 2.06; Cl(l) -3.14 0.50 2.07"}}, "run_times": ["a search for a fragment's layers with the learned potential PET-MAD (77 atoms): 969 s on 16 vCPUs (AMD EPYC).", "anneals by molecular dynamics, and relaxations with a learned potential, and not DFT (70 atoms): 92 s on one shared H100.", "relaxations with a learned potential, and not DFT (70 atoms): 1 s on one shared H100.", "rev-vdW-DF2 relaxation of a slab in our DFT code, 5 runs (70 atoms): 33 to 95 s each on 16 vCPUs (AMD EPYC).", "rev-vdW-DF2 single point on a slab in our DFT code, with a search for lower electronic states, 3 runs (70 to 75 atoms): 41 to 461 s each on 16 vCPUs (AMD EPYC, Intel Xeon).", "a search for a fragment's poses with the learned potential PET-MAD (68 atoms): 71 s on 16 vCPUs (AMD EPYC).", "a search for a step's saddles with the learned potential PET-MAD, 2 runs (69 to 75 atoms): 1,363 to 2,083 s each on 16 vCPUs (AMD EPYC).", "a search for a fragment's poses among spectators with the learned potential PET-MAD (74 atoms): 240 s on 16 vCPUs (AMD EPYC).", "rev-vdW-DF2 search for a saddle and its ends in our DFT code, with the learned potential PET-MAD choosing the steps (75 atoms): 477 s on 16 vCPUs (AMD EPYC).", "r²SCAN+rVV10 single point on a slab in our DFT code, with a search for lower electronic states, 2 runs (70 to 75 atoms): 123 to 159 s each on 16 vCPUs (AMD EPYC, Intel Xeon).", "optB88-vdW single point on a slab in our DFT code, with a search for lower electronic states, 2 runs (70 to 75 atoms): 43 to 63 s each on 16 vCPUs (AMD EPYC, Intel Xeon).", "RPBE single point on a slab in our DFT code, with a search for lower electronic states, 2 runs (70 to 75 atoms): 26 to 81 s each on 16 vCPUs (AMD EPYC, Intel Xeon).", "rev-vdW-DF2 force constants of an adsorbate by finite differences in our DFT code (75 atoms): 495 s on 16 vCPUs (Intel Xeon)."]}